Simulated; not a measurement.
{"material": "Fd-3m TiW(110) [bcc (110)] on P6₃/mmc NiAs(10-10)", "family": "joints between two conductors", "design": {"substrate": "NiAs", "film": "TiW", "fit": 1}, "method": "One abrupt interface between two stoichiometric slabs in vacuum, at 0 K, with the film strained to the substrate. Indices are on the axes of each space group's standard setting. Each crystal was relaxed beforehand in r²SCAN+rVV10 in VASP. The learned potential PET-MAD ranked its faces and endings, and with D3 chose the arrangement, and but for magnetic metals and some other magnets set the film's thinning and inner displacements and each slab's far face, which DFT holds as they are. r²SCAN+rVV10 in our DFT code (PAW, 480 eV, dipole correction) relaxed up to 6 Å on each side of the interface, and the same atoms of each slab alone, for up to three pairs of endings. The values are those of the pair with the highest work of separation less the cost of its two cuts, which is the potential's less what the bare slabs gain in DFT.", "check_against_measurements": {"summary": "The works were compared with published values for 30 pairs. The 6 pairs of solid elements, whose values rest on estimated surface energies, were 0.27 J/m² off (root mean square), but the 24 of a metal on a carbide, nitride or boride, mostly measured as liquid drops and then raised by 28% (the median by which the solid metals' calculated surface energies exceed their liquids' measured surface tensions), were 1.3 J/m² too high on average, and their differences hardly beat predicting none (1.15 against 1.26 J/m²). The work functions of 41 faces, nearly all of elements, were 0.31 eV off, and 0.11 eV too low on average. Works between other compounds, and the distance, are unchecked. About a fifth of the library was added after this comparison: most of its magnets, ordered alloys and semimetals, every crystal of over 24 atoms, and those with Pr, Nd or a noble gas.", "properties": {"work of separation": {"bar": "missed, with an error in a change of 1.18 J/m², against a bar of 0.45 and 1.44 for predicting no change", "least_change_taken_as_resolved": "1.45 J/m²"}, "contact potential": {"bar": "missed, with an error in a change of 0.41 eV, against a bar of 0.30 and 0.82 for predicting no change", "least_change_taken_as_resolved": "0.45 eV"}}}, "warnings": ["TiW is a small ordered cell, which stands for a crystal whose mixed atoms are usually disordered.", "Nothing tests how far the two crystals would react in time, or whether this interface could be grown. Other faces, endings or oxygen contents can give very different values."], "substrate": {"formula": "NiAs", "space_group": "P6_3/mmc", "lattice_lengths_A": [3.593, 3.593, 4.999], "face": "(10-10)", "cells_in_the_ending": 1, "outer_planes_before_relaxing": "As, Ni₂ at 1.0 Å, As at 2.1 Å", "on_the_relaxed_bare_face": "each element's outermost atom lies at a depth of 0.0 Å for As and 1.1 Å for Ni", "bare_work_function_eV": 5.09}, "film": {"formula": "TiW", "space_group": "Fd-3m", "lattice_lengths_A": [6.341, 6.341, 6.341], "face": "(110)", "cells_in_the_ending": 1, "outer_planes_before_relaxing": "Ti₂W₂, Ti₂W₂ at 2.2 Å", "on_the_relaxed_bare_face": "each element's outermost atom lies at a depth of 0.0 Å for Ti and 0.2 Å for W", "note": "The lattice lengths are the unstrained crystal's, and the bare levels the strained film's.", "bare_work_function_eV": 4.7}, "fit": "2 cells of TiW(110) on 3 of NiAs(10-10), with [001] along [1-21-3], in 53.9 Å² and 96 atoms; the film is strained by −1.8% and −3.4% in the plane and +3.0% along its normal", "values": {"work_of_separation_J_per_m2": 3.24, "shortest_distance_across_A": 2.48, "contact_potential_eV": -0.39}, "standard_errors": {}, "definitions": {"work_of_separation_J_per_m2": "The energy to part the interface into two relaxed slabs, with the film still strained.", "shortest_distance_across_A": "The shortest distance between an atom of the substrate and one of the film.", "contact_potential_eV": "The film's work function less the substrate's, on the bare faces that join."}, "search": ["the learned potential PET-MAD, with D3's dispersion, relaxed 32 placings, and has a work of separation of 3.62 J/m² for this one", "NiAs ends, before relaxing and in one cell of its face, in As, Ni₂ at 1.0 Å, As at 2.1 Å", "TiW ends, before relaxing and in one cell of its face, in Ti₂W₂, Ti₂W₂ at 2.2 Å", "TiW's indices are on its ordered cell's axes, and its (110) is the (110) face of its parent bcc"], "other_endings": [], "bonding": "shortest distance across 2.48 Å (Ti–As, the film's atom first); contacts within 1.17 times their covalent radii and 0.7 Å of both atoms' shortest: Ti–As 11.1 per nm² at 2.48–2.80 Å, W–As 7.4 per nm² at 2.50–2.56 Å, W–Ni 9.3 per nm² at 2.82–3.19 Å, Ti–Ni 7.4 per nm² at 2.82–2.88 Å", "structure": {"cell_A": [[3.593, 4.999, 0.0], [-7.187, 4.999, 0.0], [0.0, 0.0, 38.4]], "symbols": "As Ni Ni As As Ni Ni As As Ni Ni As As Ni Ni As As Ni Ni As As Ni Ni As As Ni Ni As As Ni Ni As As Ni Ni As As Ni Ni As As Ni Ni As As Ni Ni As Ti Ti W W Ti Ti W W Ti Ti W W Ti Ti W W Ti Ti W W Ti Ti W W Ti Ti W W Ti Ti W W Ti Ti W W Ti Ti W W Ti Ti W W Ti Ti W W", "substrate_atoms": 48, "positions_from_the_learned_potential_A": [[-3.59, 6.25, 6.97], [-1.8, 5.04, 8.02], [-1.8, 7.46, 8.02], [-3.6, 3.75, 8.82], [-1.8, 6.25, 10.01], [-0.0, 4.99, 10.98], [-3.59, 2.51, 10.98], [-1.8, 8.75, 12.0], [-3.59, 6.25, 13.04], [-1.78, 4.99, 14.07], [-1.8, 7.51, 14.06], [-3.59, 3.78, 15.19], [-1.8, 6.27, 16.1], [-3.75, 5.1, 17.36], [-3.64, 7.54, 16.89], [-1.85, 8.56, 17.97], [-0.0, 1.25, 6.97], [-5.39, 5.04, 8.02], [-5.39, 7.46, 8.02], [-3.6, 8.75, 8.82], [-5.39, 6.25, 10.01], [-3.59, 4.99, 10.98], [-3.59, 7.51, 10.98], [1.8, 3.75, 12.0], [0.0, 1.25, 13.04], [-5.36, 5.01, 14.05], [-5.36, 7.5, 14.08], [-3.59, 8.86, 14.99], [-5.43, 6.26, 16.15], [-7.11, 5.02, 17.14], [-0.19, 2.41, 17.52], [1.77, 3.73, 17.99], [-0.0, 6.25, 6.97], [1.79, 5.04, 8.02], [-1.8, 2.46, 8.02], [-0.0, 3.75, 8.82], [1.8, 6.25, 10.01], [-3.59, 9.99, 10.98], [0.0, 2.51, 10.98], [-1.8, 3.75, 12.0], [0.0, 6.25, 13.04], [1.75, 5.0, 14.06], [-1.81, 2.49, 14.07], [-0.01, 3.61, 15.05], [-1.76, 1.28, 16.16], [0.03, 4.97, 16.88], [-3.44, 2.45, 17.34], [-1.78, 4.07, 18.0], [-0.84, 3.85, 31.43], [-3.55, 3.83, 31.43], [-1.74, 6.34, 31.24], [0.95, 6.34, 31.23], [-0.85, 7.6, 29.08], [0.04, 5.09, 29.08], [-1.75, 2.6, 29.12], [-2.65, 5.08, 29.12], [-0.85, 3.84, 26.81], [-3.55, 3.85, 26.81], [-1.75, 6.34, 26.81], [0.95, 6.34, 26.81], [-0.86, 7.58, 24.51], [0.05, 5.1, 24.5], [-1.75, 2.59, 24.51], [-2.65, 5.1, 24.51], [-0.84, 3.85, 22.19], [-3.56, 3.84, 22.27], [-1.76, 6.35, 22.23], [0.94, 6.32, 22.2], [-0.83, 7.55, 20.0], [0.07, 5.12, 19.67], [-1.78, 2.53, 20.0], [-2.68, 5.12, 20.1], [-4.43, 6.35, 31.43], [0.04, 1.33, 31.43], [1.85, 3.84, 31.24], [-2.65, 8.84, 31.23], [2.74, 5.1, 29.08], [-3.55, 7.59, 29.08], [-5.34, 5.1, 29.12], [0.94, 2.58, 29.12], [-4.45, 6.34, 26.81], [0.05, 1.35, 26.81], [1.84, 3.84, 26.81], [-2.65, 8.84, 26.81], [2.74, 5.08, 24.5], [-3.54, 7.61, 24.5], [-5.35, 5.09, 24.51], [0.95, 2.6, 24.51], [-4.45, 6.37, 22.2], [0.03, 1.33, 22.24], [1.85, 3.85, 22.18], [-2.65, 8.84, 22.17], [2.81, 5.15, 19.85], [-3.56, 7.54, 19.69], [-5.32, 5.13, 19.97], [0.91, 2.57, 20.06]], "relaxed_positions_A": [[-3.59, 6.25, 6.97], [-1.8, 5.04, 8.02], [-1.8, 7.46, 8.02], [-3.6, 3.75, 8.82], [-1.8, 6.25, 10.01], [-0.0, 4.99, 10.98], [-3.59, 2.51, 10.98], [-1.8, 8.75, 12.0], [-3.59, 6.25, 13.04], [-1.79, 4.99, 14.09], [-1.79, 7.52, 14.07], [-3.6, 3.77, 15.19], [-1.8, 6.27, 16.11], [-3.79, 5.06, 17.32], [-3.65, 7.51, 16.91], [-1.87, 8.56, 18.02], [-0.0, 1.25, 6.97], [-5.39, 5.04, 8.02], [-5.39, 7.46, 8.02], [-3.6, 8.75, 8.82], [-5.39, 6.25, 10.01], [-3.59, 4.99, 10.98], [-3.59, 7.51, 10.98], [1.8, 3.75, 12.0], [0.0, 1.25, 13.04], [-5.36, 5.01, 14.06], [-5.38, 7.51, 14.07], [-3.59, 8.86, 15.02], [-5.44, 6.27, 16.14], [-7.1, 5.04, 17.18], [-0.21, 2.48, 17.51], [1.78, 3.75, 18.03], [-0.0, 6.25, 6.97], [1.79, 5.04, 8.02], [-1.8, 2.46, 8.02], [-0.0, 3.75, 8.82], [1.8, 6.25, 10.01], [-3.59, 9.99, 10.98], [0.0, 2.51, 10.98], [-1.8, 3.75, 12.0], [0.0, 6.25, 13.04], [1.76, 5.0, 14.08], [-1.81, 2.48, 14.08], [-0.02, 3.61, 15.09], [-1.75, 1.28, 16.16], [0.02, 5.02, 16.9], [-3.41, 2.49, 17.33], [-1.81, 4.1, 18.05], [-0.83, 3.86, 31.49], [-3.54, 3.83, 31.5], [-1.74, 6.34, 31.31], [0.96, 6.34, 31.3], [-0.84, 7.6, 29.15], [0.05, 5.09, 29.14], [-1.74, 2.6, 29.19], [-2.64, 5.09, 29.19], [-0.84, 3.84, 26.87], [-3.54, 3.85, 26.88], [-1.74, 6.34, 26.88], [0.95, 6.35, 26.88], [-0.84, 7.58, 24.56], [0.05, 5.1, 24.55], [-1.74, 2.59, 24.57], [-2.64, 5.1, 24.57], [-0.83, 3.84, 22.24], [-3.54, 3.83, 22.32], [-1.74, 6.35, 22.29], [0.95, 6.32, 22.26], [-0.81, 7.55, 20.03], [0.08, 5.12, 19.71], [-1.76, 2.51, 20.05], [-2.69, 5.1, 20.16], [-4.42, 6.36, 31.49], [0.05, 1.33, 31.5], [1.86, 3.84, 31.31], [-2.64, 8.84, 31.3], [2.75, 5.1, 29.15], [-3.54, 7.59, 29.14], [-5.33, 5.1, 29.19], [0.95, 2.59, 29.19], [-4.44, 6.34, 26.87], [0.06, 1.35, 26.88], [1.85, 3.84, 26.88], [-2.64, 8.85, 26.88], [2.74, 5.08, 24.54], [-3.54, 7.61, 24.56], [-5.34, 5.09, 24.57], [0.95, 2.6, 24.56], [-4.44, 6.36, 22.27], [0.04, 1.33, 22.3], [1.86, 3.84, 22.25], [-2.65, 8.84, 22.24], [2.82, 5.15, 19.9], [-3.57, 7.52, 19.76], [-5.3, 5.14, 20.02], [0.92, 2.54, 20.09]], "largest_force_eV_per_A": 0.029}, "run_times": ["structure search with the learned potential PET-MAD and D3 (96 atoms): 137 s on 16 vCPUs (AMD EPYC).", "r²SCAN+rVV10 relaxation of a slab in our DFT code, 3 runs (48 to 96 atoms): 81 to 248 s each on 16 vCPUs (AMD EPYC).", "r²SCAN+rVV10 single point of a slab in our DFT code, 3 runs (48 to 96 atoms): 52 to 219 s each on 16 vCPUs (AMD EPYC)."]}